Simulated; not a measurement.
{"formula": "Cs2PaNpS4", "space_group": "P2/m", "property": "Bader charges", "method": {"name": "r²SCAN+rVV10, with Bader's analysis of the density", "program": "our DFT code", "known_error": "In our tests on over 100 crystals, our DFT code's and VASP's mean charges of an element differed by 0.01 e in the median, and by about 0.3 e at most, in perchlorates, where our DFT code's match a calculation with all the electrons."}, "notes": ["A Bader charge is not an oxidation state: in a salt it's usually smaller, and in an alloy it also counts how the atoms share the space.", "Our own script averages the atoms' charges, and gives any maximum of the density on a bond between two like atoms of a non-metal or metalloid to those atoms.", "Electrons between the atoms, as in an electride, count as an atom's unless the density has a maximum there.", "The values leave out spin–orbit coupling.", "The remaining notes are on the crystal's structure and ground state.", "Few compounds of Pa have been made, so a missing competing phase is likelier than usual.", "A partly filled 5f shell has several states in r²SCAN, and a calculation can end in one that is up to 0.1 eV per atom above the lowest, with another gap and another ranking of the magnetic orders.", "The ground state's moments on protactinium and neptunium are the spins alone, without the orbital moments that spin–orbit coupling brings. The real moments on protactinium and neptunium, and their order, may be quite different, or they may vanish.", "r²SCAN puts the filled 5f levels of protactinium and neptunium too high and the empty ones too low, which can close a gap.", "r²SCAN+rVV10 can give a metal moments that are too large, or that the real one lacks, and can choose the wrong order."], "caution": "The crystal's structure or ground state is in some doubt; see the notes after the results.", "structure": {"cell": {"a": 7.121, "b": 4.072, "c": 8.432, "beta": 105.94}, "sites": [["Cs", "1a", 0, 0, 0], ["Cs", "1e", 0.5, 0.5, 0], ["Pa", "1f", 0, 0.5, 0.5], ["Np", "1g", 0.5, 0, 0.5], ["S", "2m", 0.2249, 0, 0.6875], ["S", "2n", 0.2622, 0.5, 0.3116]], "relaxed_in": "r²SCAN+rVV10", "starting_structure": "a calculated one from the Alexandria database"}, "values": {"mean_charges_e": {"Cs": 0.75, "Pa": 2.08, "Np": 1.79, "S": -1.34}, "mean_basin_volumes_Å3": {"Cs": 35.3, "Pa": 21.3, "Np": 21.7, "S": 30.4}}, "ground_state": {"method": "r²SCAN+rVV10", "program": "our DFT code", "energy_above_hull_meV_per_atom": 16, "magnetic_order": "antiferromagnetic", "kind_of_order_is_decided_in_this_method": false}, "notes_on_the_results": {"notes": ["The remaining notes are on the crystal's structure and ground state.", "The magnetic order is undecided, since the lowest states are too close to rank with confidence."]}, "run_times": {"this_property": ["Our DFT code, r²SCAN+rVV10 single point with Bader charges (16 atoms, 180 k-points, spin-polarised): 7.3 min on 16 vCPUs (Intel Xeon)."]}}